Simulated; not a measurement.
{"material": "amorphous SiO₂/largely crystalline HfO₂ with an oxide layer of 50% Dy and 50% P", "family": "dipole layers between amorphous silica and largely crystalline hafnia", "design": {"dopant": "Dy", "codopant": "P", "share": 50}, "added_cations_1e14_per_cm2": {"Dy": 3.63, "P": 3.63}, "method": "Learned potentials made this structure. NEP89 quenched the two films, and PET-MAD relaxed them, and then, with every mass set to 25 u, melted the middle of the stack at 5000 K, held it at 3200 K for 4.5 ps, cooled it to 1400 K in 9 ps and then to 100 K, and relaxed it. r²SCAN in our DFT code at 500 eV (PAW, Γ point, dipole correction) then relaxed it for up to 12 steps, towards 0.12 eV/Å. Atoms tagged 0 stayed where the potentials put them, and those tagged 2 moved as one body. The undoped stacks' and crystalline oxides' values were calculated beforehand in our DFT code, with the same PAW files. A threshold shift is the vacuum step of a blank, which is the same stack with a layer of HfO₂, less this stack's. The learned potential is poor for open 4f shells, so it melted Y in place of Dy, and only the DFT relaxation tells the two apart. There Dy is trivalent, with its 4f electrons held in the core, so their levels are left out of the gap. In trials with P alone, no chain of bonds joined the silica to the hafnia in 3 of 16 cells. The shift of such a cell is that of two separate faces with the oxide between them, and not of a bonded gate stack.", "check_against_measurements": "This method missed its check: for six elements, differences between mean shifts were 0.32 V off, where 0.25 was allowed and predicting no change gives 0.44. That supports a large change's direction, and not its size. The other quantities are unchecked. Measured with Dy alone, in other stacks: about −0.25 V from a 1 nm cap, of which an unknown share reached the interface (Van Elshocht et al., Journal of Vacuum Science and Technology B 27, 209, 2009). No measured shift was compared for P.", "limits": "There is no silicon channel, gate metal or fixed charge, and the layer was put at the interface by hand. The potentials have no explicit long-range electrostatics. PET-MAD's energies favour large dipoles more than r²SCAN's do, so it probably exaggerates differences between layers. The slab's free faces can set its gap. The melt's height is fixed by an assumed volume for each oxide, which the added thickness mostly repeats.", "note": "This is one small glass. Its step scatters from glass to glass by 0.6 to 1.2 V, depending on the layer, so only the mean of many is a prediction. A state's shares are as our DFT code divides it among the atoms, and another division would give other shares.", "caution": "Some of these results are doubtful; see the notes after them.", "zero_of_the_shifts": "The blank only adds HfO₂ to HfO₂, which should shift nothing, yet its vacuum step lies 0.26 ± 0.05 V from that of the stack with no layer, for an unknown cause. So the zero of these shifts is unsure by about that much, and those from the blank were mostly more negative than the measured ones. This layer's mean shift is negative from the blank and positive from the stack with no layer, so the calculation doesn't show which way it moves a threshold.", "threshold_shift_of_all_cells_V": {"mean": -0.204, "standard_error": 0.08, "cells": 128, "mean_from_the_stack_with_no_layer": 0.061}, "r2SCAN": {"vacuum_step_hafnia_less_silica_eV": -1.646, "slab_gap_eV": 3.583, "highest_filled_state_shares": {"O": 0.95, "Si": 0.02, "Hf": 0.01, "Dy": 0.02, "P": 0.0}, "lowest_empty_state_shares": {"O": 0.38, "Si": 0.0, "Hf": 0.62, "Dy": 0.0, "P": 0.0}, "threshold_shift_V": 0.898, "largest_force_left_eV_per_angstrom": 0.051, "dopants": {"Dy": {"effective_coordination_number": 5.02, "oxygen_bond_angstrom": 2.261, "share_of_its_oxygens_on_Si": 0.24, "share_of_its_oxygens_on_Hf": 0.53}, "P": {"effective_coordination_number": 3.88, "oxygen_bond_angstrom": 1.535, "share_of_its_oxygens_on_Si": 0.14, "share_of_its_oxygens_on_Hf": 0.43}}, "Si_O_Si_bridges": 45, "oxygens_on_one_Si": 6, "O_O_bonds": 0}, "structure_from_the_learned_potentials": {"cell_angstrom": [10.5, 10.5, 30.0], "elements": "O Si Si O Si Si O O O O O O O O Si Si O Si O O Si O Si O O O O O O O O O Si Si Si Si O Si O O O O O O O O O Si Si Si O O Si O Si Si Si O O Si O Si O O O O O O O O Si O O O O Hf O Hf Hf O O Hf O O Hf O O O O O O O O O Hf O O O O Hf Hf O Hf Hf Hf O O Hf O Hf O O Hf Hf Hf O Hf O Hf Hf O Hf O O O O O O O O O O O O Hf O O Hf O O Hf Hf O O O O O O O O O Dy P O O P O O Dy P O O O O O Dy P Dy", "tags": "001111010100100111101010100001111000001110011111100001000101111000001001212112212111211222221112121212211222212222211212111111122121111222211212111111111111111111111111", "positions_angstrom": [[3.792, 8.636, 7.779], [7.759, 6.128, 6.046], [9.723, 1.325, 9.665], [5.786, 9.243, 12.355], [0.002, 8.807, 9.093], [2.305, 9.336, 11.153], [2.529, 9.743, 5.85], [4.431, 5.097, 10.016], [0.84, 8.974, 7.653], [9.656, 7.395, 9.112], [9.82, 1.981, 8.181], [0.315, 0.647, 6.161], [1.122, 8.699, 10.273], [5.934, 2.507, 5.755], [5.158, 8.145, 8.52], [6.17, 0.313, 12.01], [7.176, 2.79, 14.706], [3.149, 1.201, 9.19], [4.95, 1.285, 12.38], [5.305, 6.587, 8.138], [1.632, 2.478, 11.195], [7.894, 6.068, 7.657], [5.263, 4.973, 11.436], [7.062, 10.428, 5.71], [8.651, 2.298, 10.473], [6.581, 5.103, 5.598], [7.075, 1.338, 7.908], [5.059, 8.904, 5.472], [7.426, 7.683, 5.637], [5.363, 8.317, 10.062], [3.381, 8.233, 11.628], [6.373, 0.482, 10.385], [7.705, 3.651, 10.364], [0.003, 4.905, 6.185], [1.467, 10.311, 6.934], [2.9, 5.617, 5.979], [6.392, 8.9, 7.777], [5.436, 4.038, 6.063], [4.439, 3.914, 12.32], [5.331, 6.516, 12.039], [0.526, 1.433, 10.641], [0.161, 3.307, 6.031], [8.515, 2.015, 5.858], [6.865, 4.498, 11.519], [6.116, 5.188, 15.941], [2.668, 2.594, 9.917], [6.382, 3.03, 9.657], [7.689, 1.244, 14.433], [6.102, 1.516, 9.163], [7.073, 1.446, 6.289], [10.377, 5.223, 7.783], [4.625, 1.343, 8.487], [3.629, 8.592, 6.143], [8.671, 4.82, 9.76], [6.535, 8.962, 6.138], [9.963, 1.967, 6.561], [4.356, 5.309, 8.402], [2.522, 2.018, 12.432], [9.2, 5.596, 5.463], [4.0, 2.458, 12.965], [3.065, 0.012, 10.325], [4.986, 8.047, 11.597], [9.605, 10.18, 9.407], [1.372, 5.433, 5.511], [4.016, 4.548, 5.392], [2.956, 5.472, 7.604], [5.168, 4.098, 7.678], [2.117, 0.875, 8.008], [9.273, 1.271, 14.845], [3.246, 7.139, 5.571], [9.157, 5.873, 8.636], [7.463, 0.81, 12.842], [4.261, 7.492, 24.608], [1.444, 4.928, 18.292], [0.763, 10.306, 24.564], [5.773, 10.253, 20.605], [4.23, 8.928, 20.894], [0.763, 3.686, 23.073], [4.263, 8.938, 23.086], [8.73, 6.928, 15.85], [6.015, 5.101, 22.592], [2.416, 4.858, 20.452], [9.338, 6.393, 18.79], [3.632, 6.518, 14.901], [4.262, 3.685, 23.076], [9.573, 4.35, 16.288], [6.824, 1.37, 19.952], [6.014, 10.351, 22.602], [0.762, 5.051, 24.548], [7.76, 10.305, 24.563], [7.765, 5.052, 24.549], [2.513, 5.1, 22.593], [5.978, 4.326, 19.039], [2.38, 10.036, 18.907], [1.978, 0.468, 20.59], [7.76, 2.248, 24.604], [0.282, 8.215, 17.17], [7.76, 7.492, 24.607], [7.132, 0.075, 15.372], [6.011, 6.348, 24.178], [7.851, 7.815, 19.248], [4.26, 2.246, 24.607], [0.763, 8.939, 23.089], [10.292, 2.335, 16.197], [10.182, 6.236, 16.926], [2.513, 2.571, 22.791], [9.513, 7.825, 22.797], [7.762, 8.939, 23.087], [9.511, 10.351, 22.607], [5.79, 5.647, 20.416], [6.011, 7.824, 22.796], [2.512, 10.352, 22.604], [9.512, 6.346, 24.179], [9.511, 1.104, 24.188], [2.512, 6.347, 24.178], [6.073, 7.084, 18.811], [9.638, 5.34, 20.521], [0.762, 2.248, 24.603], [8.91, 1.868, 19.719], [6.012, 1.1, 24.185], [0.385, 0.377, 16.729], [1.73, 9.46, 17.059], [2.301, 9.427, 15.052], [4.142, 1.067, 20.546], [0.69, 3.979, 20.992], [3.842, 6.34, 20.109], [8.539, 3.648, 20.499], [9.511, 2.572, 22.793], [4.266, 10.304, 24.56], [7.426, 9.065, 20.83], [4.263, 5.051, 24.549], [8.122, 9.255, 18.038], [4.973, 1.878, 17.704], [0.246, 1.31, 20.268], [2.595, 7.986, 19.858], [9.513, 5.1, 22.591], [6.01, 2.572, 22.792], [7.761, 3.687, 23.074], [2.513, 7.826, 22.796], [4.33, 3.99, 21.024], [5.059, 2.565, 19.446], [2.512, 1.102, 24.186], [7.76, 6.24, 20.789], [0.762, 7.492, 24.607], [9.15, 2.187, 17.878], [1.296, 6.103, 15.672], [1.701, 2.781, 16.905], [2.915, 3.217, 19.095], [1.66, 9.792, 12.612], [3.598, 4.446, 17.036], [10.389, 9.135, 14.271], [8.984, 9.543, 16.07], [0.591, 4.238, 13.304], [0.821, 3.791, 11.794], [3.992, 2.542, 14.531], [1.33, 9.04, 13.935], [9.841, 5.069, 13.359], [3.007, 7.815, 17.87], [8.035, 5.005, 14.887], [2.377, 3.828, 17.74], [1.954, 5.132, 13.49], [1.19, 9.147, 20.954], [1.672, 7.512, 13.599], [0.66, 3.13, 14.307], [1.192, 6.5, 20.381], [5.353, 3.082, 15.994], [2.21, 6.32, 14.501], [4.688, 6.387, 17.032]]}, "structure_after_r2SCAN": {"cell_angstrom": [10.5, 10.5, 30.0], "elements": "O Si Si O Si Si O O O O O O O O Si Si O Si O O Si O Si O O O O O O O O O Si Si Si Si O Si O O O O O O O O O Si Si Si O O Si O Si Si Si O O Si O Si O O O O O O O O Si O O O O Hf O Hf Hf O O Hf O O Hf O O O O O O O O O Hf O O O O Hf Hf O Hf Hf Hf O O Hf O Hf O O Hf Hf Hf O Hf O Hf Hf O Hf O O O O O O O O O O O O Hf O O Hf O O Hf Hf O O O O O O O O O Dy P O O P O O Dy P O O O O O Dy P Dy", "tags": "001111010100100111101010100001111000001110011111100001000101111000001001212112212111211222221112121212211222212222211212111111122121111222211212111111111111111111111111", "positions_angstrom": [[3.792, 8.636, 7.779], [7.759, 6.128, 6.046], [9.705, 1.315, 9.655], [5.722, 9.291, 12.359], [-0.009, 8.802, 9.076], [2.286, 9.36, 11.101], [2.529, 9.743, 5.85], [4.425, 5.109, 10.017], [0.84, 8.974, 7.653], [9.645, 7.394, 9.106], [9.82, 1.981, 8.181], [0.315, 0.647, 6.161], [1.133, 8.676, 10.226], [5.934, 2.507, 5.755], [5.158, 8.145, 8.52], [6.066, 0.355, 11.955], [7.082, 2.921, 14.602], [3.15, 1.217, 9.175], [4.823, 1.332, 12.236], [5.305, 6.587, 8.138], [1.59, 2.539, 11.107], [7.894, 6.068, 7.657], [5.252, 5.008, 11.437], [7.062, 10.428, 5.71], [8.639, 2.294, 10.467], [6.581, 5.103, 5.598], [7.075, 1.338, 7.908], [5.059, 8.904, 5.472], [7.426, 7.683, 5.637], [5.336, 8.328, 10.062], [3.348, 8.265, 11.631], [6.348, 0.46, 10.345], [7.697, 3.653, 10.369], [0.003, 4.905, 6.185], [1.467, 10.311, 6.934], [2.9, 5.617, 5.979], [6.392, 8.9, 7.777], [5.436, 4.038, 6.063], [4.424, 3.978, 12.346], [5.328, 6.553, 12.033], [0.528, 1.434, 10.593], [0.161, 3.307, 6.031], [8.515, 2.015, 5.858], [6.852, 4.515, 11.519], [5.978, 5.352, 15.725], [2.661, 2.626, 9.863], [6.373, 3.03, 9.666], [7.538, 1.36, 14.345], [6.096, 1.522, 9.152], [7.073, 1.446, 6.289], [10.377, 5.223, 7.783], [4.625, 1.343, 8.487], [3.629, 8.592, 6.143], [8.654, 4.817, 9.75], [6.535, 8.962, 6.138], [9.963, 1.967, 6.561], [4.356, 5.309, 8.402], [2.436, 2.173, 12.4], [9.2, 5.596, 5.463], [3.942, 2.511, 12.92], [3.068, 0.031, 10.304], [4.952, 8.079, 11.597], [9.594, 10.17, 9.4], [1.372, 5.433, 5.511], [4.016, 4.548, 5.392], [2.956, 5.472, 7.604], [5.168, 4.098, 7.678], [2.117, 0.875, 8.008], [9.128, 1.315, 14.698], [3.246, 7.139, 5.571], [9.157, 5.873, 8.636], [7.331, 0.917, 12.77], [3.978, 7.564, 24.374], [1.257, 5.057, 18.04], [0.48, 10.378, 24.329], [5.504, 10.31, 20.378], [3.956, 9.004, 20.678], [0.48, 3.758, 22.839], [3.98, 9.01, 22.852], [8.593, 7.062, 15.628], [5.732, 5.173, 22.358], [2.154, 4.942, 20.207], [9.091, 6.477, 18.559], [3.447, 6.627, 14.632], [3.979, 3.758, 22.841], [9.406, 4.476, 16.056], [6.575, 1.437, 19.765], [5.731, 10.423, 22.368], [0.479, 5.124, 24.314], [7.477, 10.378, 24.328], [7.482, 5.125, 24.314], [2.23, 5.172, 22.358], [5.76, 4.398, 18.834], [2.184, 10.12, 18.709], [1.721, 0.541, 20.37], [7.477, 2.32, 24.37], [0.117, 8.324, 17.011], [7.477, 7.565, 24.373], [6.958, 0.216, 15.299], [5.728, 6.42, 23.944], [7.615, 7.895, 19.031], [3.977, 2.318, 24.372], [0.48, 9.012, 22.854], [10.13, 2.457, 15.979], [10.008, 6.354, 16.731], [2.23, 2.644, 22.557], [9.23, 7.897, 22.562], [7.479, 9.011, 22.853], [9.228, 10.424, 22.372], [5.526, 5.74, 20.174], [5.728, 7.897, 22.561], [2.228, 10.424, 22.37], [9.228, 6.419, 23.944], [9.228, 1.177, 23.953], [2.229, 6.42, 23.944], [5.827, 7.191, 18.574], [9.373, 5.408, 20.286], [0.479, 2.32, 24.369], [8.656, 1.907, 19.441], [5.728, 1.173, 23.951], [0.259, 0.509, 16.537], [1.563, 9.567, 16.868], [2.171, 9.442, 14.887], [3.885, 1.149, 20.352], [0.439, 4.065, 20.762], [3.583, 6.431, 19.904], [8.334, 3.7, 20.192], [9.228, 2.645, 22.559], [3.983, 10.376, 24.326], [7.146, 9.123, 20.616], [3.98, 5.124, 24.314], [7.986, 9.391, 17.906], [4.766, 1.956, 17.542], [-0.005, 1.387, 20.006], [2.336, 8.061, 19.627], [9.23, 5.172, 22.357], [5.727, 2.645, 22.558], [7.478, 3.759, 22.84], [2.23, 7.898, 22.562], [4.06, 4.075, 20.795], [4.831, 2.64, 19.28], [2.229, 1.175, 23.952], [7.495, 6.316, 20.558], [0.479, 7.564, 24.373], [8.917, 2.273, 17.61], [1.132, 6.209, 15.467], [1.543, 2.962, 16.606], [2.701, 3.326, 18.835], [1.567, 9.892, 12.489], [3.45, 4.598, 16.826], [10.242, 9.266, 14.118], [8.842, 9.676, 15.928], [0.412, 4.334, 13.055], [0.716, 3.867, 11.569], [3.971, 2.507, 14.487], [1.174, 9.119, 13.777], [9.678, 5.182, 13.076], [2.82, 7.914, 17.649], [7.875, 5.163, 14.652], [2.209, 3.972, 17.488], [1.78, 5.206, 13.286], [0.924, 9.226, 20.713], [1.436, 7.588, 13.385], [0.419, 3.215, 14.047], [0.929, 6.578, 20.13], [5.285, 3.227, 15.918], [2.016, 6.409, 14.275], [4.487, 6.553, 16.735]]}, "notes_on_the_results": {"known_limit": "Where our DFT code holds a lanthanide's 4f shell in the core, it uses pslibrary's PAW files with an added f projector. That projector was set by agreement with VASP, so a repeat in VASP isn't wholly independent. "}, "run_times": ["melt and quench of 2 cells with the learned potential PET-MAD, 64 runs (168 atoms): 2,572 to 6,268 s each on 4 vCPUs (AMD EPYC, Intel Xeon).", "r²SCAN relaxation in our DFT code, 128 runs (168 atoms): 143 to 1,090 s each on 16 vCPUs (AMD EPYC, Intel Xeon).", "HSE06 single point in our DFT code, 4 runs (168 atoms): 658 to 1,428 s each on 16 vCPUs (AMD EPYC, Intel Xeon)."]}